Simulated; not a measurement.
{"formula": "Zr2Al4C5", "space_group": "R-3m", "property": "shifts of the vibrations at Γ with pressure", "method": {"name": "harmonic modes at Γ, from force constants by perturbation theory in r²SCAN, in cells with 2% less and more volume, with the shape and atoms relaxed", "program": "The DFT code, with our own scripts for the modes and their slopes", "known_error": "In our only test on a metal, Sb, the slope was nearly twice the measured one, while in 14 insulators without moments, half of 62 measured slopes, all under 10 cm⁻¹ per GPa, were met within 0.4."}, "notes": ["A Grüneisen parameter is −d ln ν/d ln V, and a slope is that times the frequency over the bulk modulus, both at zero pressure and 0 K.", "In our tests, two codes' Grüneisen parameters differed by up to 0.15 for lines above 170 cm⁻¹, and mostly by up to 0.4 for those from 90 to 150, and none under 90 was compared. For a line near 90 cm⁻¹ that pressure softens fast, they were −5.9 and −4.4.", "The k-points can move a metal's low modes far: in our tests a denser mesh raised one by half in one metal, and made a large imaginary one real in another.", "The remaining notes are on the crystal's structure and ground state.", "A measured crystal that otherwise matches it is reported with a distortion to a lower symmetry, which the calculated one lacks."], "caution": "Some of these results are doubtful; see the notes after them.", "values": {"highest_mode_slope_cm-1_per_GPa": 5.4, "highest_mode_gruneisen_parameter": 1.29, "least_gruneisen_parameter_of_modes_from_50_cm-1": 0.73, "modes": [{"frequency_cm-1": 114, "symmetry": "Eu", "allowed_in": "infrared", "gruneisen_parameter": 1.0, "slope_cm-1_per_GPa": 0.6, "kinetic_energy_and_motion": "Al 48%, Zr 32%, C 20%"}, {"frequency_cm-1": 125, "symmetry": "Eg", "allowed_in": "Raman", "gruneisen_parameter": 1.7, "slope_cm-1_per_GPa": 1.1, "kinetic_energy_and_motion": "Zr 82%"}, {"frequency_cm-1": 204, "symmetry": "A2u", "allowed_in": "infrared", "gruneisen_parameter": 0.97, "slope_cm-1_per_GPa": 1.0, "kinetic_energy_and_motion": "Al 61%, Zr 29%"}, {"frequency_cm-1": 209, "symmetry": "Eg", "allowed_in": "Raman", "gruneisen_parameter": 1.57, "slope_cm-1_per_GPa": 1.7, "kinetic_energy_and_motion": "Al 70%, Zr 18%"}, {"frequency_cm-1": 220, "symmetry": "Eu", "allowed_in": "infrared", "gruneisen_parameter": 1.29, "slope_cm-1_per_GPa": 1.5, "kinetic_energy_and_motion": "Al 73%"}, {"frequency_cm-1": 228, "symmetry": "A1g", "allowed_in": "Raman", "gruneisen_parameter": 1.4, "slope_cm-1_per_GPa": 1.6, "kinetic_energy_and_motion": "Zr 64%, Al 26%"}, {"frequency_cm-1": 276, "symmetry": "Eg", "allowed_in": "Raman", "gruneisen_parameter": 0.73, "slope_cm-1_per_GPa": 1.1, "kinetic_energy_and_motion": "Al 74%, C 26%"}, {"frequency_cm-1": 344, "symmetry": "A1g", "allowed_in": "Raman", "gruneisen_parameter": 1.77, "slope_cm-1_per_GPa": 3.2, "kinetic_energy_and_motion": "Al 76%, Zr 20%"}, {"frequency_cm-1": 369, "symmetry": "A2u", "allowed_in": "infrared", "gruneisen_parameter": 1.18, "slope_cm-1_per_GPa": 2.3, "kinetic_energy_and_motion": "Al 42%, C 42%, Zr 15%"}, {"frequency_cm-1": 414, "symmetry": "A1g", "allowed_in": "Raman", "gruneisen_parameter": 0.86, "slope_cm-1_per_GPa": 1.9, "kinetic_energy_and_motion": "Al 67%, C 17%, Zr 16%"}, {"frequency_cm-1": 418, "symmetry": "Eu", "allowed_in": "infrared", "gruneisen_parameter": 2.11, "slope_cm-1_per_GPa": 4.6, "kinetic_energy_and_motion": "C 87%"}, {"frequency_cm-1": 504, "symmetry": "Eg", "allowed_in": "Raman", "gruneisen_parameter": 1.96, "slope_cm-1_per_GPa": 5.1, "kinetic_energy_and_motion": "C 84%, Al 15%; stretches Al–C"}, {"frequency_cm-1": 527, "symmetry": "Eu", "allowed_in": "infrared", "gruneisen_parameter": 1.75, "slope_cm-1_per_GPa": 4.8, "kinetic_energy_and_motion": "C 90%; stretches Al–C"}, {"frequency_cm-1": 528, "symmetry": "A2u", "allowed_in": "infrared", "gruneisen_parameter": 1.31, "slope_cm-1_per_GPa": 3.6, "kinetic_energy_and_motion": "C 55%, Al 43%"}, {"frequency_cm-1": 556, "symmetry": "A1g", "allowed_in": "Raman", "gruneisen_parameter": 1.03, "slope_cm-1_per_GPa": 3.0, "kinetic_energy_and_motion": "C 81%, Al 18%"}, {"frequency_cm-1": 641, "symmetry": "A2u", "allowed_in": "infrared", "gruneisen_parameter": 0.98, "slope_cm-1_per_GPa": 3.3, "kinetic_energy_and_motion": "C 92%"}, {"frequency_cm-1": 714, "symmetry": "Eg", "allowed_in": "Raman", "gruneisen_parameter": 1.47, "slope_cm-1_per_GPa": 5.5, "kinetic_energy_and_motion": "C 72%, Al 28%; stretches Al–C"}, {"frequency_cm-1": 730, "symmetry": "Eu", "allowed_in": "infrared", "gruneisen_parameter": 1.35, "slope_cm-1_per_GPa": 5.1, "kinetic_energy_and_motion": "C 71%, Al 29%; stretches Al–C"}, {"frequency_cm-1": 732, "symmetry": "A2u", "allowed_in": "infrared", "gruneisen_parameter": 1.4, "slope_cm-1_per_GPa": 5.3, "kinetic_energy_and_motion": "C 83%, Al 16%; stretches Al–C"}, {"frequency_cm-1": 814, "symmetry": "A1g", "allowed_in": "Raman", "gruneisen_parameter": 1.29, "slope_cm-1_per_GPa": 5.4, "kinetic_energy_and_motion": "C 88%; stretches Al–C"}], "bulk_modulus_GPa": 193, "percent_change_of_axes_for_1_percent_of_volume": {"a": 0.32, "c": 0.36}}, "structure": {"cell": {"a": 3.343, "c": 41.014}, "sites": [["Zr", "6c", 0, 0, 0.3665], ["Al", "6c", 0, 0, 0.0891], ["Al", "6c", 0, 0, 0.1891], ["C", "3a", 0, 0, 0], ["C", "6c", 0, 0, 0.1363], ["C", "6c", 0, 0, 0.2662]], "relaxed_in": "r²SCAN", "starting_structure": "a measured one from the Crystallography Open Database"}, "ground_state": {"method": "r²SCAN", "program": "dft", "energy_above_hull_meV_per_atom": 29, "magnetic_order": "none"}, "notes_on_the_results": {"notes": ["If it's really a metal, free electrons largely hide the infrared lines.", "A separate calculation of its harmonic spectrum, by frozen waves, found no imaginary mode at its own wavevectors.", "The remaining notes are on the crystal's structure and ground state.", "The crystal's relaxation began in space group R3m with 11 atoms in the primitive cell, and ended within 0.03 Å of the higher symmetry of space group R-3m."]}, "run_times": {"this_property": ["r²SCAN relaxation in a fixed cell, 5 runs (11 atoms, 675 k-points): from 8 s (3 steps) to 11 s (4 steps) on 16 vCPUs (AMD EPYC), summing to 48 s.", "r²SCAN DFPT Γ-point phonons with their ground state, 3 runs (11 atoms, 675 k-points): 18 to 24 min each on 16 vCPUs (AMD EPYC), summing to 63 min.", "Together these used 17 vCPU-hours."]}}